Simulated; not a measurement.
{"fragment": "CoH(PF3)", "formula": "CoPHF3", "face": "Co(0001)", "about": "Part of a network of reactions for the thermal atomic layer deposition of Co on itself. The slab was cut from the crystal at rev-vdW-DF2's lattice (a = 2.478, c = 4.003 Å), and is 6.0 Å thick, with its lowest 50% of atoms held. It's a magnet in rev-vdW-DF2, with up to 1.7 μB on an atom, and the learned potentials that proposed its structures take no spin. In rev-vdW-DF2's tests of this slab with Cl, CO and an adatom, a finer k-mesh than the energies' moved an energy of adsorption by up to 0.02 eV (1.2%), a wider cell (where the site was the same) by 0.01 eV (0.7%), and more held layers by 0.02 eV (0.9%), where the percentages are of those energies' mean size. r²SCAN+rVV10 makes the clean slab a stronger magnet than rev-vdW-DF2 does (1.80 μB an atom against 1.67), and can stand apart on it: counted from CH₄ and H₂, it puts a C atom 0.67 eV higher, against at most 0.13 on the pure metals without spin.", "method": "Plane-wave PAW DFT. rev-vdW-DF2 made the structures and vibrations, from starts that learned potentials proposed, and r²SCAN+rVV10, optB88-vdW and RPBE are single points on those structures. optB88-vdW is close kin to rev-vdW-DF2, so their agreement shows little, and RPBE has no dispersion, so it binds large fragments too weakly. A star marks what is adsorbed. Each fragment is alone in its cell on a clean face, where a film that grows is crowded and rough. Energies are electronic, with no zero-point energy unless they say so. The slab is Co64, with its lowest 32 atoms held, in a cell of 0.85 nm² by 22.5 Å, with a dipole correction. Its k-mesh is 2×2 shifted for structures and 3×3 shifted for energies, which are extrapolated from a Gaussian smearing of 0.2 eV. Each energy had a search for lower electronic states. rev-vdW-DF2's also tested for a magnet, and the other methods have spin only where it found one. Free molecules and solids were relaxed in rev-vdW-DF2 too, in cells and meshes of their own, and each method has one cutoff for them and the slab. Atoms count as bonded within 1.22 times the sum of their covalent radii plus 0.1 Å, and hollows of different stacking aren't told apart. Wavenumbers are with the slab held still, so by the reduced mass the stretch of a bond to one of its atoms is too low, by up to about half where that atom is much the lighter.", "search": "The learned potential PET-MAD relaxed 112 starts, which were made by docking it at random sites. It then tried 96 changes to the lowest. Another learned potential relaxed 144 more starts. DFT relaxed 5 of the proposed structures.", "known_errors": ["Against 9 binding energies of H, O and small molecules on Ru, Rh and Ir, derived from measurements, the mean absolute error was 0.33 eV (29% of the mean size) in rev-vdW-DF2, 0.49 (43%) in r²SCAN+rVV10, 0.33 (29%) in optB88-vdW and 0.29 (25%) in RPBE. In rev-vdW-DF2, all of them were too strong. RPBE's error is mostly that of NH₃ and two alkanes, which it binds too weakly or not at all. In rev-vdW-DF2, 7 differences between them of over 0.2 eV (0.61 on average) were 25% off, and 100% had the right sign. So rev-vdW-DF2 missed our pass mark (0.2 eV and 25%, with differences under 50% off and 85% right in sign). Trends between faces are barely tested. No measured case had a halogen, a precursor or a large ligand, or was on Mo or a compound.", "In all 26 whole reactions that were checked against tabulated enthalpies (of metal halides, carbonyls and RuO₄), all four methods put the way from the gaseous precursor to the film too far uphill, by a mean 1.6 to 1.9 eV a molecule (47% to 57% of the mean size). Their spread doesn't show this error, and how it's shared among the steps is unknown.", "A random 75 early fragments were searched again, about three times as hard and from another seed. In rev-vdW-DF2 that found a state over 0.1 eV lower (3% of a mean formation energy) in 6 of them, by at most 0.8 eV. The larger ones among them had had about 50 to 65 starts on PET-MAD, where later ones have 112."], "first_starts_that_became_something_else_on_PET-MAD": {"Co(PF3)* + H*": 16, "CoH(PF2)* + F*": 14, "CoH(PF2)F*": 8, "Co(PF2)F* + H*": 2, "others": 5}, "formation_energy_eV": {"reaction": "Co(solid) + 3 HF(g) + PH3(g) → CoH(PF3)* + 2.5 H2(g)", "rev-vdW-DF2": -2.18, "r²SCAN+rVV10": -2.57, "optB88-vdW": -2.3, "RPBE": -0.97, "range": "1.60 eV, 80% of their mean size (0.39 eV without RPBE)", "signs": "agree"}, "in_rev-vdW-DF2": {"bonded": "Co to 3 Co; P to 1 Co; H to 2 Co", "bonds_to_the_slab_Å": {"Co1–Co(s)": [2.2, 2.29, 2.41], "P3–Co(s)": [2.04], "H6–Co(s)": [1.77, 1.82]}, "own_bonds_Å": {"F2–P3": 1.59, "Co1–F4": 2.14, "P3–F4": 1.7, "P3–F5": 1.59, "Co1–H6": 1.75}, "bader_charge_e": -0.2, "bader_charges_e": {"Co1": 0.34, "F2": -0.8, "P3": 2.14, "F4": -0.79, "F5": -0.8, "H6": -0.29}, "work_function_eV": {"clean": 5.21, "with_it": 4.94}, "d_band_centre_of_the_bonded_atoms_when_clean_eV": -1.39, "moment_of_the_cell_μB": {"clean": 106.89, "with_it": 107.49}, "largest_move_of_a_slab_atom_Å": 0.12, "wavenumbers_cm-1": "31 51 66 91 145 179 197 213 229 320 348 474 536 626 793 794 804 1043", "poses_and_their_eV_above_it_on_the_structures_mesh": [["Co to 3 Co; P to 1 Co; H to 2 Co", 0.0], ["Co to 3 Co; P to 1 Co; H to 1 Co", 0.06]], "structure_Å": "Co1 0.00 0.00 1.74; F2 -2.32 3.26 3.06; P3 -1.03 3.13 2.15; F4 -0.53 1.71 2.92; F5 -0.09 4.03 3.05; H6 0.18 -1.65 1.18; Co(s) -1.12 -1.06 0.05; Co(s) 1.42 -1.03 0.09; Co(s) 0.19 1.20 -0.09; Co(s) -1.08 3.27 0.12"}, "doubts": ["Some of these results are doubtful; see the notes after them."], "notes_on_the_results": {"doubts": ["It has a ligand that touches its Co only by another atom than the usual P, which is 3.32 Å away.", "In DFT 1 of its 5 starts didn't stay whole, and the lowest of those became CoHF* + PF2*, so this minimum may be a high and short-lived one, whose energy is no guide to how strongly the face binds it."]}, "run_times": ["a search for a fragment's poses with the learned potential PET-MAD (70 atoms): 893 s on 16 vCPUs (AMD EPYC).", "relaxations with a learned potential, and not DFT (70 atoms): 24 s on one shared H100.", "rev-vdW-DF2 relaxation of a slab, 6 runs (64 to 70 atoms): 82 to 502 s each on 16 vCPUs (AMD EPYC, Intel Xeon).", "rev-vdW-DF2 single point on a slab, with a search for lower electronic states, 3 runs (64 to 70 atoms): 138 to 294 s each on 16 vCPUs (AMD EPYC, Intel Xeon).", "r²SCAN+rVV10 single point on a slab, with a search for lower electronic states, 2 runs (64 to 70 atoms): 241 to 463 s each on 16 vCPUs (AMD EPYC, Intel Xeon).", "optB88-vdW single point on a slab, with a search for lower electronic states, 2 runs (64 to 70 atoms): 168 to 277 s each on 16 vCPUs (AMD EPYC, Intel Xeon).", "RPBE single point on a slab, with a search for lower electronic states, 2 runs (64 to 70 atoms): 124 to 183 s each on 16 vCPUs (AMD EPYC).", "rev-vdW-DF2 force constants of an adsorbate by finite differences in the DFT code (70 atoms): 706 s on 16 vCPUs (AMD EPYC)."]}